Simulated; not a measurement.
{"formula": "ZrCu2Ga3", "space_group": "Cmmm", "property": "Bader charges", "method": {"name": "r²SCAN, with Bader's analysis of the density", "program": "our DFT code", "known_error": "In our tests on over 100 crystals, our DFT code's and VASP's mean charges of an element differed by 0.01 e in the median, and by about 0.3 e at most, in perchlorates, where our DFT code's match a calculation with all the electrons."}, "notes": ["Sites are numbered by element in the order of the structure's list, and are given only where an element's atoms differ by 0.05 e or more.", "A Bader charge is not an oxidation state: in a salt it's usually smaller, and in an alloy it also counts how the atoms share the space.", "Our own script averages the atoms' charges, and gives any maximum of the density on a bond between two like atoms of a non-metal or metalloid to those atoms.", "Electrons between the atoms, as in an electride, count as an atom's unless the density has a maximum there."], "values": {"mean_charges_e": {"Zr": 1.33, "Cu": -0.27, "Ga": -0.27}, "charges_of_unlike_sites_e": {"Ga1": -0.47, "Ga2": -0.16}, "mean_basin_volumes_Å3": {"Zr": 14.5, "Cu": 13.9, "Ga": 16.3}}, "structure": {"cell": {"a": 3.914, "b": 11.86, "c": 3.93}, "sites": [["Zr", "2a", 0, 0, 0], ["Cu", "4i", 0, 0.3143, 0], ["Ga", "2c", 0.5, 0, 0.5], ["Ga", "4j", 0, 0.1722, 0.5]], "relaxed_in": "r²SCAN", "starting_structure": "a calculated one from the Alexandria database"}, "ground_state": {"method": "r²SCAN", "program": "our DFT code", "energy_above_hull_meV_per_atom": 99, "magnetic_order": "none"}, "run_times": {"this_property": ["Our DFT code, r²SCAN single point with Bader charges (6 atoms, 972 k-points): 36 s on 4 vCPUs (Intel Xeon)."]}}